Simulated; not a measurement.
{"subject": "Diffusion of one Ir adatom on W(100)", "series": ["Adatoms on W(100), in which the adatom changes", "Ir adatoms on metals' bcc (100) faces, in which the substrate's metal changes"], "substrate": "The cell has W₉₆ and one adatom, in 12.65 × 12.65 Å at 90°, and is 23.4 Å high. It was cut from the bcc crystal (a = 3.162 Å in r²SCAN+rVV10), and its lowest 32 atoms are held. The clean slab was relaxed in each semilocal method, also from one random shake, after which it distorted by up to 0.27 Å in r²SCAN+rVV10 (which lowers the cell by 1.60 eV). Each method keeps its own lowest structure, and the others' began from r²SCAN+rVV10's. No other reconstruction was tried, whatever the real face does.", "method": {"r²SCAN+rVV10": "Plane-wave PAW in the DFT code, with a cutoff of 570 eV (the middle of a smooth one), 3 × 3 k-points centred on Γ, Gaussian smearing of 0.15 eV extrapolated to zero, and a dipole correction. Spin is collinear, with a free moment. Each site and saddle is converged to 0.03 eV/Å on DFT's own forces, and each saddle's DFT curvature along its path is negative or nearly zero, unless a doubt says otherwise. Forces had an SCF tolerance of 1e-6 eV an atom, which is looser than the default. Each energy had the default, and the program's search for lower electronic states. In a magnetic slab that search keeps the order of the slab's moments.", "PBEsol": "Converged in the same way at its own lattice constant (-0.2%), with a cutoff of 420 eV. Its points began at r²SCAN+rVV10's, and it had no search of its own for other sites or paths.", "RPBE": "Converged in the same way at its own lattice constant (+1.1%), with a cutoff of 420 eV. Its points began at r²SCAN+rVV10's, and it had no search of its own for other sites or paths.", "search": "The learned potential PET-MAD-S v1.6.0, corrected to this case's 34 r²SCAN+rVV10 points, proposed the structures. From 9 unlike places it found 1 site and traced 2 paths between sites, and 3 exchanges with one surface atom, of which DFT followed the lowest if it came within about 0.6 eV of the hops. Every energy here is DFT's, but which sites a saddle joins, and the stability of each point in other directions, rest on that corrected potential.", "left_out": "The energies have no zero-point or thermal part, and no spin–orbit coupling. The cell is neutral, and the surface has no defects but those named."}, "known_errors": ["Against 87 measured barriers on flat faces, mostly of metals, r²SCAN+rVV10's median error is 26% (0.08 eV), more often too high than too low, which misses our mark of 20%. Between cases that share an adatom or a substrate and differ by over 0.1 eV, it has the right order in 169 of 186 pairs, with a mean error of 47% of the mean difference. The measurements have errors too, and those of different laboratories sometimes differ severalfold. On the 67 that all three have, the median errors are 25% in r²SCAN+rVV10, 26% in PBEsol and 19% in RPBE.", "Against 26 measured adsorption energies of metal atoms, nearly all on metals, r²SCAN+rVV10's median error is 26% (0.53 eV; always guessing the measured median gives 15%), and it binds too strongly in 21. That misses our mark of 10%.", "A harder search from other starts, begun on another potential, was made for 24 random cases of this sort. It changed none of 31 barriers by over 0.03 eV, and 2 more had a value in only one of the searches. Rearranged structures are only met by chance, and it met one over 0.1 eV below the usual search's lowest in 1 of those cases. In one its lowest site was 1.6 eV (20%) higher.", "In 15 random cases on flat metals, two more layers with a finer k-mesh and more vacuum changed barriers by a mean of 0.01 eV (2% of their mean size) and at most 0.03 eV, and adsorption energies by a mean of 0.04 eV (1% or less of their mean size) and at most 0.14 eV. In 1 case the larger cell gave no barrier. In one more the two cells' lowest sites were unlike structures, 2.8 eV apart.", "In 11 random cases on flat metals, a wider cell changed barriers by a mean of 0.01 eV (3% of their mean size) and at most 0.07 eV, and adsorption energies by a mean of 0.04 eV (1% of their mean size) and at most 0.11 eV. In one more the two cells' lowest sites were unlike structures, 1.1 eV apart."], "meanings": "An adsorption energy is from the clean slab and the free atom, and is negative where the atom binds. A barrier for hopping is the highest saddle on the lowest route that was found from the adatom's lowest site to a copy of it, less that site's energy. A structure counts as rearranged, and not as a site, if an atom of the slab has left its place, or if the adatom lies over 2 Å below where it would touch the slab from above (by covalent radii). In an exchange the adatom takes a surface atom's place, and that atom becomes the adatom. Its barrier also counts from the lowest site.", "doubts": ["Some of these results are doubtful; see the notes after them."], "energies_eV": {"barrier for hopping, in the easiest direction": {"r²SCAN+rVV10": 1.395, "PBEsol": 1.551, "RPBE": 1.161}, "barrier for hopping, in any other direction": {"r²SCAN+rVV10": 1.487, "PBEsol": 1.637, "RPBE": 1.207}, "barrier for exchange with a surface atom": {"r²SCAN+rVV10": 1.566, "PBEsol": 1.48, "RPBE": 1.48}, "adsorption energy": {"r²SCAN+rVV10": -8.213, "PBEsol": -9.048, "RPBE": -7.35}}, "agreement_between_methods": ["The barrier for hopping spans 0.390 eV among these 3 methods, or 28% of their mean size.", "The adsorption energy spans 1.698 eV among these 3 methods, or 21% of their mean size.", "Of the easiest hop and exchange, the easiest hop is lower in r²SCAN+rVV10 and RPBE, while exchange is lower in PBEsol.", "They agree on the sign of each energy that more than one of them gives."], "rates_per_second": {"about": "At 25, 100, 250 and 400 °C, for crossing one copy of that saddle from the site that its barrier counts from, by transition-state theory with no tunnelling or recrossing. Every method takes r²SCAN+rVV10's prefactors, which treat the adatom alone, on a held slab, as a quantum harmonic oscillator. The prefactors haven't been checked against measurements, and an error of 0.1 eV in a barrier changes a rate 49-fold at 25 °C and 5.6-fold at 400 °C.", "hopping, in the easiest direction": {"prefactor": "1.9e12, 1.9e12, 1.9e12, 1.9e12 (from vibrations of 2.7, 2.8 and 4.0 THz at the site, and 3.1 and 5.3 THz across the saddle)", "r²SCAN+rVV10": "4.9e-12, 2.7e-7, 6.9e-2, 6.8e1", "PBEsol": "1.1e-14, 2.1e-9, 2.2e-3, 4.6e0", "RPBE": "4.4e-8, 3.9e-4, 1.2e1, 3.8e3", "fastest_over_slowest": "3.9e6, 1.9e5, 5.7e3, 8.3e2"}, "hopping, in any other direction": {"prefactor": "1.8e12, 1.8e12, 1.8e12, 1.8e12 (from vibrations of 2.7, 2.8 and 4.0 THz at the site, and 3.0 and 5.5 THz across the saddle)", "r²SCAN+rVV10": "1.3e-13, 1.5e-8, 8.7e-3, 1.4e1", "PBEsol": "3.9e-16, 1.4e-10, 3.1e-4, 1.0e0", "RPBE": "7.3e-9, 9.2e-5, 4.3e0, 1.7e3", "fastest_over_slowest": "1.9e7, 6.4e5, 1.4e4, 1.7e3"}, "exchange with a surface atom": {"prefactor": "1.9e12, 1.9e12, 1.9e12, 1.9e12 (assumed to be that for hopping in the easiest direction, so these rates may be tenfold off or more)", "r²SCAN+rVV10": "6.3e-15, 1.3e-9, 1.5e-3, 3.6e0", "PBEsol": "1.8e-13, 1.9e-8, 1.0e-2, 1.6e1", "RPBE": "1.8e-13, 1.9e-8, 1.0e-2, 1.6e1", "fastest_over_slowest": "28, 15, 6.7, 4.4"}}, "routes_in_r²SCAN+rVV10": {"barrier for hopping, in the easiest direction": "On the corrected potential the route has 2 moves, of 3.0 and 3.0 Å, and advances by (-3.2, -3.2) Å.", "barrier for hopping, in any other direction": "On the corrected potential the route has 2 moves, of 3.3 and 3.0 Å, and advances by (3.2, -3.2) Å.", "barrier for exchange with a surface atom": "On the corrected potential the W atom that is pushed out ends 4.4 Å from where the adatom was."}, "sites_and_saddles_in_r²SCAN+rVV10": {"lowest site": {"place": "a fourfold hollow", "nearest_neighbours_A": "1 W at 2.58, 3 W at 2.60, 1 W at 2.65", "height_over_the_clean_slab's_outermost_atom_A": 1.14, "most_displaced_atom_of_the_slab": "W, by 0.24 Å", "adatom's_Bader_charge_e": -1.23, "adatom's_Hirshfeld_moment_muB": 0.0, "cell's_moment_muB": 13.15, "change_in_the_work_function_eV": 0.09, "atoms_around_the_adatom_A": "Ir 0.00 0.00 0.00; W -1.63 1.63 -1.15; W -1.80 -1.52 -1.11; W 1.51 1.80 -1.11; W 1.68 -1.67 -1.08; W -0.06 0.06 -2.65; W -0.10 -3.07 -2.62; W 3.07 0.10 -2.62; W -3.22 0.07 -2.58; W -0.07 3.23 -2.58"}, "saddle of the hop in the easiest direction": {"energy_over_the_lowest_site_eV": 1.395, "place": "a bridge", "nearest_neighbours_A": "2 W at 2.38", "height_over_the_clean_slab's_outermost_atom_A": 1.94, "most_displaced_atom_of_the_slab": "W, by 0.28 Å", "adatom's_Bader_charge_e": -0.85, "adatom's_Hirshfeld_moment_muB": 0.01, "cell's_moment_muB": 13.16, "change_in_the_work_function_eV": -0.08, "adatom's_rough_share_of_the_motion_along_the_path": 0.96, "atoms_around_the_adatom_A": "Ir 0.00 0.00 0.00; W -0.14 1.51 -1.84; W 0.14 -1.51 -1.84; W -2.84 1.43 -1.91; W 2.84 -1.43 -1.91; W -1.58 -0.03 -3.49; W 1.58 0.03 -3.49; W -3.29 -1.40 -1.94; W 3.29 1.40 -1.94"}, "saddle of the hop in another direction": {"energy_over_the_lowest_site_eV": 1.487, "place": "a bridge", "nearest_neighbours_A": "2 W at 2.37", "height_over_the_clean_slab's_outermost_atom_A": 1.97, "most_displaced_atom_of_the_slab": "W, by 0.11 Å", "adatom's_Bader_charge_e": -0.83, "adatom's_Hirshfeld_moment_muB": 0.02, "cell's_moment_muB": 13.37, "change_in_the_work_function_eV": -0.06, "adatom's_rough_share_of_the_motion_along_the_path": 0.98, "atoms_around_the_adatom_A": "Ir 0.00 0.00 0.00; W -1.44 -0.14 -1.89; W 1.44 0.13 -1.89; W -0.01 1.60 -3.46; W 0.01 -1.60 -3.46; W 1.77 2.92 -1.96; W -1.76 -2.92 -1.96"}, "saddle of the exchange": {"energy_over_the_lowest_site_eV": 1.566, "nearest_neighbours_A": "2 W at 2.53, 1 W at 2.62, 1 W at 2.64, 1 W at 2.88", "height_over_the_clean_slab's_outermost_atom_A": 0.51, "most_displaced_atom_of_the_slab": "W, by 1.87 Å, with its neighbours 1 W at 2.49, 1 Ir at 2.53, 1 W at 2.56, 1 W at 2.69, 1 W at 2.83 Å", "adatom's_Bader_charge_e": -1.09, "adatom's_Hirshfeld_moment_muB": -0.01, "cell's_moment_muB": 13.17, "change_in_the_work_function_eV": 0.08, "adatom's_rough_share_of_the_motion_along_the_path": 0.57, "atoms_around_the_adatom_A": "Ir 0.00 0.00 0.00; W -1.56 -1.96 0.33; W 1.17 0.86 -2.07; W 2.51 -0.60 -0.48; W -0.58 2.53 -0.49; W -1.96 0.78 -1.96; W 1.09 -2.31 -1.90; W -0.42 -0.77 -3.59; W 2.92 2.25 -0.52; W -2.04 -2.35 -2.08; W -3.74 -0.61 -0.46; W -3.40 2.19 -0.50; W -0.38 -4.08 -0.49"}, "end of the exchange": {"nearest_neighbours_A": "1 W at 2.59, 1 W at 2.62, 1 W at 2.67, 1 W at 2.69, 1 W at 2.72, 1 W at 2.91, 1 W at 2.99, 1 W at 3.03", "height_over_the_clean_slab's_outermost_atom_A": -0.04, "most_displaced_atom_of_the_slab": "W, by 2.61 Å, with its neighbours 1 W at 2.53, 1 W at 2.55, 1 Ir at 2.59, 1 W at 2.61, 1 W at 2.94 Å", "place": "in the place of the atom that it pushed out", "adatom's_Bader_charge_e": -1.12, "adatom's_Hirshfeld_moment_muB": -0.01, "cell's_moment_muB": 12.06, "change_in_the_work_function_eV": -0.35, "atoms_around_the_adatom_A": "Ir 0.00 0.00 0.00; W -1.56 -1.48 1.44; W 1.59 -1.51 -1.43; W -1.60 -1.52 -1.50; W -1.58 1.66 -1.40; W 1.57 1.71 -1.42; W 2.90 0.17 0.04; W -0.10 -2.99 0.04; W -0.01 0.08 -3.03; W -3.11 -0.02 0.04; W -0.09 3.34 0.00"}}, "clean_surface": {"work_function_eV": {"r²SCAN+rVV10": 4.43, "PBEsol": 4.42, "RPBE": 4.17}, "top_layer's_d_band_centre_from_the_Fermi_level_eV": {"r²SCAN+rVV10": {"W": 0.11}}, "largest_Hirshfeld_moment_of_an_atom_muB": {"r²SCAN+rVV10": 0.46, "PBEsol": 0.0, "RPBE": 0.0}}, "free_atom": {"moment_muB": {"r²SCAN+rVV10": 3.0, "PBEsol": 3.0, "RPBE": 3.0}}, "notes_on_the_results": {"doubts": ["For the clean slab, the program warned in r²SCAN+rVV10 that a lower electronic state was seen but not reached.", "The clean slab is magnetic in r²SCAN+rVV10 (up to 0.46 μB on an atom), but not in PBEsol and RPBE. That magnetism may be an error of the functional, which its values then carry."]}, "run_times": ["r²SCAN+rVV10 relaxation of a bulk metal in the DFT code (1 atoms): 9 s on 8 vCPUs (AMD EPYC).", "r²SCAN+rVV10 relaxation of a clean slab (96 atoms): 1,709 s on 16 vCPUs (AMD EPYC).", "search for sites and paths on the learned potential PET-MAD-S v1.6.0 (97 atoms): 214 s on 8 vCPUs (AMD EPYC).", "r²SCAN+rVV10 single points that steer the search in the DFT code, 6 runs (97 atoms): 360 to 6,636 s each on 16 vCPUs (AMD EPYC, Intel Xeon).", "search for sites and paths on the learned potential PET-MAD-S v1.6.0, corrected to the DFT points so far, 8 runs (97 atoms): 143 to 495 s each on 8 vCPUs (AMD EPYC, Intel Xeon).", "r²SCAN+rVV10 points that settle a minimum, and its search for lower states, in the DFT code, 2 runs (97 atoms): 3,969 to 5,090 s each on 16 vCPUs (Intel Xeon).", "r²SCAN+rVV10 points that settle a saddle, and its search for lower states, in the DFT code, 2 runs (97 atoms): 2,655 to 3,736 s each on 16 vCPUs (AMD EPYC, Intel Xeon).", "r²SCAN+rVV10 points that settle a saddle, and its search for lower states, in the DFT code (97 atoms): 97 s on one H100.", "r²SCAN+rVV10 single point of a clean slab, with the search for lower states, in the DFT code (96 atoms): 188 s on one H100.", "r²SCAN+rVV10 states of a free atom in the DFT code (1 atoms): 242 s on 8 vCPUs (AMD EPYC).", "r²SCAN+rVV10 single points for the adatom's vibrations in the DFT code, 3 runs (97 atoms): 1,310 to 3,707 s each on 16 vCPUs (AMD EPYC, AMD EPYC 9755, Intel Xeon).", "PBEsol relaxation of a bulk metal in the DFT code (1 atoms): 8 s on 8 vCPUs (AMD EPYC).", "PBEsol relaxation of a clean slab, 2 runs (96 atoms): 51 to 537 s each on 16 vCPUs (AMD EPYC).", "PBEsol single point of a clean slab, with the search for lower states, in the DFT code (96 atoms): 509 s on 16 vCPUs (AMD EPYC).", "PBEsol states of a free atom in the DFT code (1 atoms): 30 s on 8 vCPUs (AMD EPYC).", "PBEsol points that settle a minimum, and its search for lower states, in the DFT code (97 atoms): 932 s on 16 vCPUs (Intel Xeon 6975P-C).", "PBEsol points that settle a saddle, and its search for lower states, in the DFT code, 2 runs (97 atoms): 529 to 1,744 s each on 16 vCPUs (AMD EPYC, AMD EPYC 9755).", "PBEsol points that settle a saddle, and its search for lower states, in the DFT code (97 atoms): 107 s on one H100.", "RPBE relaxation of a bulk metal in the DFT code (1 atoms): 7 s on 8 vCPUs (AMD EPYC).", "RPBE relaxation of a clean slab, 2 runs (96 atoms): 40 to 506 s each on 16 vCPUs (AMD EPYC).", "RPBE single point of a clean slab, with the search for lower states, in the DFT code (96 atoms): 444 s on 16 vCPUs (AMD EPYC).", "RPBE states of a free atom in the DFT code (1 atoms): 49 s on 8 vCPUs (AMD EPYC).", "RPBE points that settle a minimum, and its search for lower states, in the DFT code (97 atoms): 755 s on 16 vCPUs (AMD EPYC).", "RPBE points that settle a saddle, and its search for lower states, in the DFT code, 2 runs (97 atoms): 1,178 to 2,430 s each on 16 vCPUs (AMD EPYC, AMD EPYC 9755).", "RPBE points that settle a saddle, and its search for lower states, in the DFT code (97 atoms): 92 s on one H100.", "r²SCAN+rVV10 single points that steer the search in the DFT code, 2 runs (97 atoms): 17 to 20 s each on one H100."]}